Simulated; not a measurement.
{"series": "On oxides, a metal atom takes 4 CH₃COO", "what_changes": "the surface", "about": "These values are gathered from the members' own records, and the series may have further members that aren't given here. A pair of members is compared in the methods that have both. The methods disagree on it if two put it in opposite orders, each by more than any stated margin, and it's otherwise too close to tell if one is within that margin. Signs are counted likewise. A percentage is null where the mean size is within the margin. Agreement between methods doesn't show that they're right.", "quantities": [{"quantity": "the energy to take up the last ligand from its acid, in eV", "methods_and_checks": ["A model of a step in thermal atomic layer etching. Materials and reagents are varied systematically, so this pair needn't be a known or workable etch. Each value is the energy of its equation's right side less the left, so a large positive one is a very unfavourable step. What isn't in square brackets is a gas. Each gas is the one written molecule, though some would condense or form dimers, as those of Al and Ga do strongly. Plane-wave PAW DFT, with no zero-point terms. Learned potentials proposed the structures, r²SCAN+rVV10 converged them, and any other method is a single point on those. RPBE has no dispersion term, so can put a state that dispersion binds, as it does a large adsorbed molecule, far too high. This sort missed our check against whether acetylacetone etches oxide powders continuously, a little or not at all, which tests only an order. Over 9 cases, the energy of an atom's whole removal from one flat face in r²SCAN+rVV10 put 7 of 20 like pairs (35%) in the measured order, where the mark was 75% and chance gives 50%. So these energies alone don't tell which oxides an acid etches. No other acid was tested. Split afterwards, 4 of 6 pairs of one valence were right, but only 3 of the other 14. The likely reason is that these energies lack the entropy of the gas that is used up, and so favour a metal that takes more ligands. With two or more ligands on the atom, one search alone can miss a far lower form. "], "members": [{"member": "amorphous SiO₂ with 1.4 free OH per nm²", "note": "[Si with 3 CH₃COO, 3 H] + CH₃COOH → [Si with 4 CH₃COO, 4 H]. With 3 CH₃COO, 1 of the surface's own O has changed site. That state's energy includes this, on which the methods can differ much. With 3 CH₃COO, the Si atom has moved 2.7 Å from its site, and is already partly removed. With 4 CH₃COO, the Si atom has moved 6.2 Å from its site, and is already partly removed. By a learned potential, the surface with 3 CH₃COO on its Si atom and 3 H on its O atoms is metastable by about 1.1 eV. The reacting Si is in a strained three-membered ring, so it's probably more reactive than most of a silica surface. The whole face can rebuild to a lower form. Its own record lists a doubt.", "r²SCAN+rVV10": -0.45, "HSE06-D3(BJ)": -0.41, "rev-vdW-DF2": -0.45, "RPBE": 0.37, "ωB97M-V": -0.42}, {"member": "bare amorphous HfO₂", "note": "[Hf with 3 CH₃COO, 3 H] + CH₃COOH → [Hf with 4 CH₃COO, 4 H]. With 3 CH₃COO, 1 of the surface's own O has changed site. That state's energy includes this, on which the methods can differ much. With 4 CH₃COO, 1 of the surface's own O has changed site. That state's energy includes this, on which the methods can differ much. With 4 CH₃COO, a ligand is mainly bonded to a neighbouring Hf atom. By a learned potential, the surface with 4 CH₃COO on its Hf atom and 4 H on its O atoms is metastable by about 0.6 eV. Its own record lists a doubt.", "r²SCAN+rVV10": -1.02, "HSE06-D3(BJ)": -0.92, "ωB97M-V": -1.06}, {"member": "bare anatase TiO₂(101)", "note": "[Ti with 3 CH₃COO, 3 H] + CH₃COOH → [Ti with 4 CH₃COO, 4 H]. With 3 CH₃COO, 1 of the surface's own O has changed site. That state's energy includes this, on which the methods can differ much. With 4 CH₃COO, the Ti atom has moved 3.1 Å from its site, and is already partly removed. By a learned potential, the surface with 3 CH₃COO on its Ti atom and 3 H on its O atoms is metastable by about 0.5 eV. Its own record lists a doubt.", "r²SCAN+rVV10": -1.1, "HSE06-D3(BJ)": -1.13, "rev-vdW-DF2": -1.02, "RPBE": -0.57, "ωB97M-V": -1.28}, {"member": "bare monoclinic HfO₂(-111)", "note": "[Hf with 3 CH₃COO, 3 H] + CH₃COOH → [Hf with 4 CH₃COO, 4 H]. With 3 CH₃COO, 1 of the surface's own O has changed site. That state's energy includes this, on which the methods can differ much. With 3 CH₃COO, a ligand is mainly bonded to a neighbouring Hf atom. With 4 CH₃COO, 1 of the surface's own O has changed site. That state's energy includes this, on which the methods can differ much. By a learned potential, the surface with 4 CH₃COO on its Hf atom and 4 H on its O atoms is metastable by about 1.1 eV.", "r²SCAN+rVV10": -0.91, "HSE06-D3(BJ)": -0.77, "rev-vdW-DF2": -0.58, "ωB97M-V": -0.97}, {"member": "bare monoclinic ZrO₂(-111)", "note": "[Zr with 3 CH₃COO, 3 H] + CH₃COOH → [Zr with 4 CH₃COO, 4 H]. With 3 CH₃COO, 1 of the surface's own O has changed site. That state's energy includes this, on which the methods can differ much. With 3 CH₃COO, a ligand is mainly bonded to a neighbouring Zr atom. With 4 CH₃COO, 1 of the surface's own O has changed site. That state's energy includes this, on which the methods can differ much. By a learned potential, the surface with 4 CH₃COO on its Zr atom and 4 H on its O atoms is metastable by about 1.0 eV.", "r²SCAN+rVV10": -0.95, "HSE06-D3(BJ)": -0.87, "rev-vdW-DF2": -0.67, "RPBE": 0.44, "ωB97M-V": -1.06}, {"member": "bare rutile SnO₂(110)", "note": "[Sn with 3 CH₃COO, 3 H] + CH₃COOH → [Sn with 4 CH₃COO, 4 H]. With 3 CH₃COO, 1 proton lies under the surface, and no way there was calculated. So that state's energy isn't that of binding on top. With 3 CH₃COO, 1 of the surface's own O has changed site. That state's energy includes this, on which the methods can differ much. With 4 CH₃COO, the Sn atom has moved 5.0 Å from its site, and is already partly removed. By a learned potential, the surface with 4 CH₃COO on its Sn atom and 4 H on its O atoms is metastable by about 2.8 eV. Its own record lists a doubt.", "r²SCAN+rVV10": -0.22, "HSE06-D3(BJ)": -0.19, "rev-vdW-DF2": 0.08, "ωB97M-V": -0.23}, {"member": "bare rutile TiO₂(110)", "note": "[Ti with 3 CH₃COO, 3 H] + CH₃COOH → [Ti with 4 CH₃COO, 4 H]. With 3 CH₃COO, the Ti atom has moved 2.2 Å from its site, and is already partly removed. With 4 CH₃COO, 1 of the surface's own O has changed site. That state's energy includes this, on which the methods can differ much. With 4 CH₃COO, the Ti atom has moved 5.0 Å from its site, and is already partly removed. By a learned potential, the surface with 4 CH₃COO on its Ti atom and 4 H on its O atoms is metastable by about 0.5 eV. Its own record lists a doubt.", "r²SCAN+rVV10": -1.15, "HSE06-D3(BJ)": -1.04, "rev-vdW-DF2": -0.95, "RPBE": 0.37, "ωB97M-V": -1.29}]}, {"quantity": "the energy for the atom to leave with its ligands, in eV", "methods_and_checks": ["A model of a step in thermal atomic layer etching. Materials and reagents are varied systematically, so this pair needn't be a known or workable etch. Each value is the energy of its equation's right side less the left, so a large positive one is a very unfavourable step. What isn't in square brackets is a gas. Each gas is the one written molecule, though some would condense or form dimers, as those of Al and Ga do strongly. Plane-wave PAW DFT, with no zero-point terms. Learned potentials proposed the structures, r²SCAN+rVV10 converged them, and any other method is a single point on those. RPBE has no dispersion term, so can put a state that dispersion binds, as it does a large adsorbed molecule, far too high. This sort missed our check against whether acetylacetone etches oxide powders continuously, a little or not at all, which tests only an order. Over 9 cases, the energy of an atom's whole removal from one flat face in r²SCAN+rVV10 put 7 of 20 like pairs (35%) in the measured order, where the mark was 75% and chance gives 50%. So these energies alone don't tell which oxides an acid etches. No other acid was tested. Split afterwards, 4 of 6 pairs of one valence were right, but only 3 of the other 14. The likely reason is that these energies lack the entropy of the gas that is used up, and so favour a metal that takes more ligands. With two or more ligands on the atom, one search alone can miss a far lower form. "], "members": [{"member": "amorphous SiO₂ with 1.4 free OH per nm²", "note": "[Si with 4 CH₃COO, 4 H] → [vacancy, 4 H] + Si(CH₃COO)₄. With 4 CH₃COO, the Si atom has moved 6.2 Å from its site, and is already partly removed. Around the vacancy, 1 proton lies under the surface, and no way there was calculated. So that state's energy isn't that of binding on top. Around the vacancy, 1 of the surface's own O has changed site. That state's energy includes this, on which the methods can differ much. By a learned potential, the surface with 4 CH₃COO on its Si atom and 4 H on its O atoms is metastable by about 1.1 eV. The reacting Si is in a strained three-membered ring, so it's probably more reactive than most of a silica surface. The whole face can rebuild to a lower form. Its own record lists a doubt.", "r²SCAN+rVV10": 1.94, "HSE06-D3(BJ)": 1.97, "rev-vdW-DF2": 1.81, "RPBE": 0.13, "ωB97M-V": 1.9}, {"member": "bare amorphous HfO₂", "note": "[Hf with 4 CH₃COO, 4 H] → [vacancy, 4 H] + Hf(CH₃COO)₄. With 4 CH₃COO, 1 of the surface's own O has changed site. That state's energy includes this, on which the methods can differ much. With 4 CH₃COO, a ligand is mainly bonded to a neighbouring Hf atom. By a learned potential, the surface with 4 CH₃COO on its Hf atom and 4 H on its O atoms is metastable by about 0.6 eV. Its own record lists a doubt.", "r²SCAN+rVV10": 3.63, "HSE06-D3(BJ)": 3.66, "rev-vdW-DF2": 2.76, "ωB97M-V": 3.93}, {"member": "bare anatase TiO₂(101)", "note": "[Ti with 4 CH₃COO, 4 H] → [vacancy, 4 H] + Ti(CH₃COO)₄. With 4 CH₃COO, the Ti atom has moved 3.1 Å from its site, and is already partly removed. Around the vacancy, 1 proton lies under the surface, and no way there was calculated. So that state's energy isn't that of binding on top. By a learned potential, the surface with 4 CH₃COO on its Ti atom and 4 H on its O atoms is metastable by about 0.3 eV. Its own record lists a doubt.", "r²SCAN+rVV10": 3.65, "HSE06-D3(BJ)": 4.05, "rev-vdW-DF2": 3.06, "RPBE": 0.5, "ωB97M-V": 3.95}, {"member": "bare monoclinic HfO₂(-111)", "note": "[Hf with 4 CH₃COO, 4 H] → [vacancy, 4 H] + Hf(CH₃COO)₄. With 4 CH₃COO, 1 of the surface's own O has changed site. That state's energy includes this, on which the methods can differ much. By a learned potential, the surface with 4 CH₃COO on its Hf atom and 4 H on its O atoms is metastable by about 1.1 eV.", "r²SCAN+rVV10": 5.87, "HSE06-D3(BJ)": 5.91, "rev-vdW-DF2": 4.82, "ωB97M-V": 6.32}, {"member": "bare monoclinic ZrO₂(-111)", "note": "[Zr with 4 CH₃COO, 4 H] → [vacancy, 4 H] + Zr(CH₃COO)₄. With 4 CH₃COO, 1 of the surface's own O has changed site. That state's energy includes this, on which the methods can differ much. By a learned potential, the surface with 4 CH₃COO on its Zr atom and 4 H on its O atoms is metastable by about 1.0 eV.", "r²SCAN+rVV10": 5.69, "HSE06-D3(BJ)": 5.94, "rev-vdW-DF2": 4.8, "RPBE": 0.85, "ωB97M-V": 6.24}, {"member": "bare rutile SnO₂(110)", "note": "[Sn with 4 CH₃COO, 4 H] → [vacancy, 4 H] + Sn(CH₃COO)₄. With 4 CH₃COO, the Sn atom has moved 5.0 Å from its site, and is already partly removed. By a learned potential, the surface with 4 CH₃COO on its Sn atom and 4 H on its O atoms is metastable by about 2.8 eV. Its own record lists a doubt.", "r²SCAN+rVV10": 3.77, "HSE06-D3(BJ)": 3.85, "rev-vdW-DF2": 2.86, "RPBE": 0.26, "ωB97M-V": 4.06}, {"member": "bare rutile TiO₂(110)", "note": "[Ti with 4 CH₃COO, 4 H] → [vacancy, 4 H] + Ti(CH₃COO)₄. With 4 CH₃COO, 1 of the surface's own O has changed site. That state's energy includes this, on which the methods can differ much. With 4 CH₃COO, the Ti atom has moved 5.0 Å from its site, and is already partly removed. By a learned potential, the surface with 4 CH₃COO on its Ti atom and 4 H on its O atoms is metastable by about 0.5 eV. Its own record lists a doubt.", "r²SCAN+rVV10": 3.59, "HSE06-D3(BJ)": 3.96, "rev-vdW-DF2": 3.11, "RPBE": -0.06, "ωB97M-V": 3.9}]}, {"quantity": "the energy of the whole removal from this site, in eV", "methods_and_checks": ["A model of a step in thermal atomic layer etching. Materials and reagents are varied systematically, so this pair needn't be a known or workable etch. Each value is the energy of its equation's right side less the left, so a large positive one is a very unfavourable step. What isn't in square brackets is a gas. Each gas is the one written molecule, though some would condense or form dimers, as those of Al and Ga do strongly. Plane-wave PAW DFT, with no zero-point terms. Learned potentials proposed the structures, r²SCAN+rVV10 converged them, and any other method is a single point on those. RPBE has no dispersion term, so can put a state that dispersion binds, as it does a large adsorbed molecule, far too high. This sort missed our check against whether acetylacetone etches oxide powders continuously, a little or not at all, which tests only an order. Over 9 cases, the energy of an atom's whole removal from one flat face in r²SCAN+rVV10 put 7 of 20 like pairs (35%) in the measured order, where the mark was 75% and chance gives 50%. So these energies alone don't tell which oxides an acid etches. No other acid was tested. Split afterwards, 4 of 6 pairs of one valence were right, but only 3 of the other 14. The likely reason is that these energies lack the entropy of the gas that is used up, and so favour a metal that takes more ligands. With two or more ligands on the atom, one search alone can miss a far lower form. "], "members": [{"member": "amorphous SiO₂ with 1.4 free OH per nm²", "note": "[surface] + 4 CH₃COOH → [vacancy, 4 H] + Si(CH₃COO)₄. Around the vacancy, 1 proton lies under the surface, and no way there was calculated. So that state's energy isn't that of binding on top. Around the vacancy, 1 of the surface's own O has changed site. That state's energy includes this, on which the methods can differ much. By a learned potential, the surface without its Si atom and with 4 H in its place is metastable by about 1.1 eV. The reacting Si is in a strained three-membered ring, so it's probably more reactive than most of a silica surface. The whole face can rebuild to a lower form. Its own record lists a doubt.", "r²SCAN+rVV10": -2.19, "HSE06-D3(BJ)": -1.98, "rev-vdW-DF2": -1.82, "RPBE": -0.92, "ωB97M-V": -2.11}, {"member": "bare amorphous HfO₂", "note": "[surface] + 4 CH₃COOH → [vacancy, 4 H] + Hf(CH₃COO)₄. Its own record lists a doubt.", "r²SCAN+rVV10": -3.72, "HSE06-D3(BJ)": -3.25, "rev-vdW-DF2": -3.19, "RPBE": -2.43, "ωB97M-V": -3.58}, {"member": "bare anatase TiO₂(101)", "note": "[surface] + 4 CH₃COOH → [vacancy, 4 H] + Ti(CH₃COO)₄. Around the vacancy, 1 proton lies under the surface, and no way there was calculated. So that state's energy isn't that of binding on top. Its own record lists a doubt.", "r²SCAN+rVV10": -1.22, "HSE06-D3(BJ)": -0.44, "rev-vdW-DF2": -0.91, "RPBE": 0.07, "ωB97M-V": -0.94}, {"member": "bare monoclinic HfO₂(-111)", "note": "[surface] + 4 CH₃COOH → [vacancy, 4 H] + Hf(CH₃COO)₄.", "r²SCAN+rVV10": -2.25, "HSE06-D3(BJ)": -1.74, "rev-vdW-DF2": -1.9, "RPBE": -1.33, "ωB97M-V": -2.09}, {"member": "bare monoclinic ZrO₂(-111)", "note": "[surface] + 4 CH₃COOH → [vacancy, 4 H] + Zr(CH₃COO)₄.", "r²SCAN+rVV10": -2.1, "HSE06-D3(BJ)": -1.54, "rev-vdW-DF2": -1.77, "RPBE": -1.24, "ωB97M-V": -1.95}, {"member": "bare rutile SnO₂(110)", "note": "[surface] + 4 CH₃COOH → [vacancy, 4 H] + Sn(CH₃COO)₄. Its own record lists a doubt.", "r²SCAN+rVV10": -2.34, "HSE06-D3(BJ)": -1.72, "rev-vdW-DF2": -1.96, "RPBE": -1.3, "ωB97M-V": -2.13}, {"member": "bare rutile TiO₂(110)", "note": "[surface] + 4 CH₃COOH → [vacancy, 4 H] + Ti(CH₃COO)₄. Its own record lists a doubt.", "r²SCAN+rVV10": -1.55, "HSE06-D3(BJ)": -0.81, "rev-vdW-DF2": -1.14, "RPBE": -0.13, "ωB97M-V": -1.32}], "agreement": {"margin": 0.03, "all methods but RPBE": {"on_each_member's_sign": {"agree": 7, "disagree": 0}, "on_each_pair's_order": {"agree": 18, "disagree": 2, "too_close_to_tell": 1}}, "all methods": {"on_each_member's_sign": {"agree": 6, "disagree": 1}, "on_each_pair's_order": {"agree": 17, "disagree": 3, "too_close_to_tell": 1}}, "HSE06-D3(BJ) against r²SCAN+rVV10": {"on_each_member's_sign": {"agree": 7, "disagree": 0}, "on_each_pair's_order": {"agree": 18, "disagree": 2, "too_close_to_tell": 1}, "mean_difference": 0.556, "mean_absolute_difference_as_percent_of_the_mean_size": 25.3, "mean_absolute_difference_in_changes_between_members_as_percent_of_their_mean_size": 25.6}, "rev-vdW-DF2 against r²SCAN+rVV10": {"on_each_member's_sign": {"agree": 7, "disagree": 0}, "on_each_pair's_order": {"agree": 21, "disagree": 0}, "mean_difference": 0.383, "mean_absolute_difference_as_percent_of_the_mean_size": 17.4, "mean_absolute_difference_in_changes_between_members_as_percent_of_their_mean_size": 9.2}, "ωB97M-V against r²SCAN+rVV10": {"on_each_member's_sign": {"agree": 7, "disagree": 0}, "on_each_pair's_order": {"agree": 19, "disagree": 0, "too_close_to_tell": 2}, "mean_difference": 0.179, "mean_absolute_difference_as_percent_of_the_mean_size": 8.1, "mean_absolute_difference_in_changes_between_members_as_percent_of_their_mean_size": 9.1}, "RPBE against r²SCAN+rVV10": {"on_each_member's_sign": {"agree": 6, "disagree": 1}, "on_each_pair's_order": {"agree": 19, "disagree": 1, "too_close_to_tell": 1}, "mean_difference": 1.16, "mean_absolute_difference_as_percent_of_the_mean_size": 52.6, "mean_absolute_difference_in_changes_between_members_as_percent_of_their_mean_size": 28.9}}}, {"quantity": "the energy of the whole removal from the bulk crystal, in eV", "methods_and_checks": ["A model of a step in thermal atomic layer etching. Materials and reagents are varied systematically, so this pair needn't be a known or workable etch. Each value is the energy of its equation's right side less the left, so a large positive one is a very unfavourable step. What isn't in square brackets is a gas. Each gas is the one written molecule, though some would condense or form dimers, as those of Al and Ga do strongly. Plane-wave PAW DFT, with no zero-point terms. Learned potentials proposed the structures, r²SCAN+rVV10 converged them, and any other method is a single point on those. RPBE has no dispersion term, so can put a state that dispersion binds, as it does a large adsorbed molecule, far too high. This sort missed our check against whether acetylacetone etches oxide powders continuously, a little or not at all, which tests only an order. Over 9 cases, the energy of an atom's whole removal from one flat face in r²SCAN+rVV10 put 7 of 20 like pairs (35%) in the measured order, where the mark was 75% and chance gives 50%. So these energies alone don't tell which oxides an acid etches. No other acid was tested. Split afterwards, 4 of 6 pairs of one valence were right, but only 3 of the other 14. The likely reason is that these energies lack the entropy of the gas that is used up, and so favour a metal that takes more ligands. With two or more ligands on the atom, one search alone can miss a far lower form. "], "members": [{"member": "bare anatase TiO₂(101)", "note": "[Ti's share of the crystal] + 4 CH₃COOH → Ti(CH₃COO)₄ + 2 H₂O. It doesn't depend on the face. Its own record lists a doubt.", "r²SCAN+rVV10": 0.34, "HSE06-D3(BJ)": 0.92, "rev-vdW-DF2": 0.4, "RPBE": 0.43}, {"member": "bare monoclinic HfO₂(-111)", "note": "[Hf's share of the crystal] + 4 CH₃COOH → Hf(CH₃COO)₄ + 2 H₂O. It doesn't depend on the face.", "r²SCAN+rVV10": 0.25, "HSE06-D3(BJ)": 0.61, "rev-vdW-DF2": 0.27, "RPBE": -0.01, "ωB97M-V": 0.36}, {"member": "bare monoclinic ZrO₂(-111)", "note": "[Zr's share of the crystal] + 4 CH₃COOH → Zr(CH₃COO)₄ + 2 H₂O. It doesn't depend on the face.", "r²SCAN+rVV10": 0.23, "HSE06-D3(BJ)": 0.67, "rev-vdW-DF2": 0.27, "RPBE": -0.02, "ωB97M-V": 0.37}, {"member": "bare rutile SnO₂(110)", "note": "[Sn's share of the crystal] + 4 CH₃COOH → Sn(CH₃COO)₄ + 2 H₂O. It doesn't depend on the face. Its own record lists a doubt.", "r²SCAN+rVV10": 0.17, "rev-vdW-DF2": 0.07, "RPBE": -0.13, "ωB97M-V": 0.39}, {"member": "bare rutile TiO₂(110)", "note": "[Ti's share of the crystal] + 4 CH₃COOH → Ti(CH₃COO)₄ + 2 H₂O. It doesn't depend on the face. Its own record lists a doubt.", "r²SCAN+rVV10": 0.33, "HSE06-D3(BJ)": 0.9, "rev-vdW-DF2": 0.37, "RPBE": 0.29, "ωB97M-V": 0.58}]}]}